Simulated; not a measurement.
{"formula": "TiNi3", "space_group": "P6_3/mmc", "property": "surface energy and work function", "of": {"face": "(1 0 -1 1)", "terminations": ["TiNi, with TiNi3 at 0.34 Å beneath it as cut", "2 Ni, with TiNi3 at 0.30 Å beneath it as cut"]}, "method": {"name": "r²SCAN on a slab", "program": "dft", "known_error": "In our r²SCAN tests, work functions were 0.2 eV too low on average and up to 0.7 (37 faces of 16 crystals), and five elements' mean surface energies within 21% of measurement; compounds' are untested."}, "notes": ["The slab has no spin, so any moment that Ni would take up at the face is left out.", "The surface stress is rough: in our test on one face of a metal, it went from 0.8 to 1.9 N/m with the mesh and the thickness.", "The cut breaks 29.7 Ni–Ni (2.44 to 2.61 Å) and 29.7 Ti–Ni (2.52 to 2.55 Å) bonds per nm², for the two new faces together.", "The slab's two sides differ, so its energy and stress are their means, and any pair of numbers is in the order of the terminations.", "The slab is bare and stoichiometric. A learned potential (PET-OMat) chose its cut and starting positions, from which r²SCAN relaxed it, with its middle held. A reconstruction may have been missed, and no other thickness was tried."], "structure": {"cell": {"a": 5.053, "c": 8.237}, "sites": [["Ti", "2a", 0, 0, 0], ["Ti", "2c", "1/3", "2/3", 0.25], ["Ni", "6g", 0.5, 0, 0], ["Ni", "6h", 0.8278, 0.6556, 0.25]], "relaxed_in": "r²SCAN", "starting_structure": "a measured one from the Crystallography Open Database", "slab": {"atoms": 48, "thickness_A": 11.6, "surface_cell": {"a": 5.05, "b": 9.66, "gamma": 74.8}}}, "values": {"mean_surface_energy_J_per_m2": 2.68, "work_function_eV": [4.57, 4.69], "mean_tensile_surface_stress_averaged_over_directions_N_per_m": 2.5, "outer_atoms_move_out_from_slab_middle_A": [{"Ni": -0.15, "Ti": -0.04}, {"Ni": -0.08}]}, "ground_state": {"method": "r²SCAN", "program": "dft", "energy_above_hull_meV_per_atom": 0, "magnetic_order": "none"}, "run_times": {"this_property": ["The learned potential PET-OMat, first guess at the structure, which DFT may not use (16 atoms): 9 s on 4 vCPUs (AMD EPYC).", "The learned potential PET-OMat, screening and relaxations of candidate slabs, 3 runs (at most 112 atoms): from 69 s (1 face) to 2.2 min (13 faces) on 16 vCPUs (AMD EPYC), summing to 4.6 min.", "r²SCAN relaxation in a fixed cell, 3 runs (cell with vacuum): from 33 s (32 atoms, 64 k-points, 5 steps) to 2.2 min (48 atoms, 32 k-points, 4 steps) on 16 vCPUs, summing to 3.7 min.", "r²SCAN single point, 6 runs: from 12 s (16 atoms, 968 k-points) to 1.9 min (48 atoms, 66 k-points, cell with vacuum) on 16 vCPUs (AMD EPYC), summing to 5.3 min.", "Together these used 3.7 vCPU-hours.", "These runs were for 3 cuts of its faces together."]}}